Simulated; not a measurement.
{"material": "amorphous H₃₅C₂₇B₂₀N₁₈ at 2.820 g/cm³", "nominal_atomic_percent": {"B": 20.0, "C": 27.0, "H": 35.0, "N": 18.0}, "how_its_cells_were_made": "Learned potentials (NEPs) cooled 6 melts of about 133 atoms (starting temperature 4000 K) at 8.8 to 560 K/ps, at the stated density. Of several coolings of each, the amorphous one of lowest energy was annealed by the learned potential PET-MAD. The amorphous ones were 6 from NEP89. VASP, in r²SCAN+rVV10 without spin, then relaxed each glass's atoms at 0 K. Springs hindered gas molecules from forming while it was hot. The density is an input. So fast a quench leaves far more dangling bonds than a real film has, and the composition may really crystallise or unmix.", "cell": "Number 4 of 6. One cell's values scatter about the glass's.", "atoms_in_the_cell": {"B": 27, "C": 36, "H": 47, "N": 24}, "structure": {"method": "A learned potential's quench, last relaxed in r²SCAN+rVV10 by our DFT code.", "cubic_cell_side_angstrom": 8.673, "positions_angstrom": {"B": [[8.01, 6.81, 0.28], [4.0, 2.75, 7.22], [6.2, 7.53, 7.32], [0.74, 6.19, 1.97], [7.46, 0.54, 8.6], [5.09, 0.73, 0.04], [3.73, 0.37, 7.26], [1.2, 4.69, 0.04], [4.88, 5.22, 7.86], [1.78, 7.24, 8.61], [1.16, 8.0, 5.94], [0.32, 1.59, 2.83], [2.88, 2.95, 2.0], [7.37, 5.46, 4.47], [2.32, 1.49, 5.91], [5.61, 4.91, 2.91], [8.64, 7.82, 3.81], [3.75, 5.7, 4.52], [2.79, 4.47, 6.54], [3.42, 5.2, 1.2], [0.52, 8.56, 1.33], [0.76, 3.89, 2.25], [0.39, 5.52, 4.9], [4.17, 0.64, 3.99], [8.67, 1.37, 5.12], [3.36, 7.49, 2.8], [6.44, 2.8, 4.24]], "C": [[4.14, 3.13, 0.04], [7.81, 3.4, 6.26], [7.25, 7.04, 3.99], [0.23, 2.3, 0.52], [6.49, 3.33, 7.16], [3.68, 6.7, 1.56], [6.05, 7.78, 4.42], [5.64, 8.31, 2.11], [8.51, 0.88, 7.48], [6.55, 2.9, 8.63], [1.28, 3.19, 4.35], [1.55, 4.64, 4.38], [1.81, 4.88, 2.91], [5.97, 5.93, 1.91], [3.14, 4.4, 2.45], [5.36, 2.32, 2.02], [2.23, 0.16, 5.25], [6.11, 4.77, 7.1], [4.29, 8.08, 6.18], [3.66, 0.09, 0.06], [5.11, 6.99, 1.84], [5.16, 2.89, 5.13], [5.61, 0.27, 3.51], [4.05, 2.14, 4.49], [3.52, 8.26, 4.95], [5.3, 2.25, 0.5], [0.58, 3.01, 6.78], [7.46, 5.38, 7.13], [1.14, 2.4, 5.57], [7.5, 1.98, 0.57], [3.31, 7.38, 0.29], [6.22, 1.66, 3.13], [8.55, 0.28, 6.23], [5.77, 8.04, 5.88], [7.95, 4.9, 5.84], [5.39, 2.55, 6.54]], "H": [[6.88, 1.76, 5.77], [0.85, 4.87, 6.64], [4.86, 3.93, 5.26], [7.45, 4.03, 2.97], [2.89, 0.74, 0.43], [8.01, 4.84, 7.89], [2.49, 6.63, 6.82], [0.97, 6.35, 7.01], [4.11, 5.74, 6.26], [3.34, 3.39, 6.39], [6.66, 8.34, 1.78], [2.43, 2.12, 0.07], [1.94, 5.98, 2.75], [5.29, 7.08, 4.12], [8.45, 5.67, 2.4], [5.05, 0.34, 1.55], [3.46, 0.65, 1.83], [3.17, 2.39, 5.05], [6.09, 0.4, 5.95], [3.8, 6.83, 8.21], [5.39, 6.64, 7.93], [5.49, 3.39, 2.18], [4.03, 7.14, 6.6], [4.33, 2.12, 2.3], [6.5, 5.46, 0.16], [7.65, 8.41, 6.04], [2.33, 2.2, 2.64], [1.78, 6.88, 4.51], [7.59, 4.95, 1.2], [7.17, 1.37, 2.75], [3.79, 2.65, 3.59], [5.8, 4.99, 6.09], [2.17, 2.79, 3.94], [1.74, 0.38, 4.34], [7.27, 2.05, 1.59], [1.71, 7.77, 2.88], [4.78, 5.8, 5.13], [6.68, 3.8, 0.54], [5.6, 1.5, 6.68], [8.44, 5.38, 3.82], [2.31, 0.66, 2.9], [7.06, 6.85, 2.93], [1.4, 8.36, 0.27], [4.3, 3.95, 3.98], [5.25, 4.45, 1.09], [2.48, 4.96, 0.38], [8.16, 7.27, 6.9]], "N": [[2.67, 4.94, 5.18], [4.5, 4.52, 0.42], [1.38, 4.22, 7.26], [0.81, 6.98, 4.85], [7.99, 8.13, 0.78], [0.04, 0.66, 3.83], [2.94, 2.76, 0.65], [0.81, 6.14, 0.48], [0.56, 1.97, 7.8], [0.34, 2.99, 3.22], [0.78, 1.31, 1.49], [3.24, 0.31, 2.75], [3.71, 5.4, 7.12], [3.37, 7.05, 4.09], [1.62, 7.11, 7.1], [7.03, 5.77, 0.97], [0.81, 7.59, 2.47], [0.53, 3.69, 0.87], [7.5, 2.37, 5.25], [7.53, 6.76, 7.5], [3.13, 1.61, 7.02], [4.22, 4.76, 3.38], [6.14, 0.07, 8.13], [6.71, 4.27, 3.64]]}}, "density": {"method": "It's an input.", "g_per_cm3": 2.82}, "pressure": {"method": "The static pressure at that density, in r²SCAN+rVV10 by our DFT code.", "known_error": "It was within 1.5 GPa of VASP's in 19 films. It depends on the quench, and isn't a prediction of a deposited film's stress.", "caution": "Some of these results are doubtful; see the notes after them.", "gpa": 44.4, "notes_on_the_results": {"caution": ["At this density the quenched network is strongly compressed, so the values below aren't those of a film that is free of stress."]}}, "thermal_conductivity": {"method": "Calculated by the harmonic theory of Allen and Feldman, in r²SCAN+rVV10 without spin, by our plane-wave PAW DFT code. That relaxed the cell's atoms again at its volume, to 0.003 eV/Å, and found its force constants by perturbation theory, at 500 eV and the k-point (¼, ¼, ¼). They were interpolated to 4×4×4 wavevectors, with the long-ranged forces of the Born charges. A mode's diffusivity sums its couplings to the others by the heat flux, and we gave that sum's delta function a Gaussian's standard deviation of 2.7 meV, which is four spacings of the lower half of the modes. The modes have Bose–Einstein statistics, and the structure is frozen at every temperature. Anharmonicity, the long free paths of sound waves, any electrons' heat and a film's interfaces are left out.", "known_error": "It failed its check, and can read far too low. For 17 films of silicon nitride, silicon and carbon at room temperature, it gave a median 0.7 of the measured value, and 0.4 to 1.0 for eight in ten. It told them apart no better than one constant does. Hydrogenated silicon came out at a third of the measured value, and a bulk diamond-like carbon at under a tenth. Three carbon films read 0.8 to 1.5 at room temperature, and 0.4 to 0.9 at 100 K.", "cautions": ["Some of these results are doubtful; see the notes after them."], "at_300_k_w_per_m_k": 1.89, "along_x_y_and_z_at_300_k_w_per_m_k": [1.69, 1.93, 2.03], "by_temperature_w_per_m_k": {"100 K": 0.472, "150 K": 0.873, "200 K": 1.26, "250 K": 1.6, "300 K": 1.89, "400 K": 2.33, "500 K": 2.63, "600 K": 2.83}, "notes_on_the_results": {"cautions": ["In this cell, halving or doubling the Gaussian changes the value at 300 K by 14%.", "In this cell, halving or doubling the Gaussian changes the value at 100 K by 42%."]}}, "dielectric_response": {"method": "Perturbation theory in r²SCAN+rVV10 by our DFT code, on a shifted 2×2×2 mesh, with the ions' part from the harmonic modes at Γ. One soft mode can dominate that part in a cell.", "known_error": "These weren't checked against measurements, and defect levels in a quenched cell's gap can inflate them. In 16 cells the electronic constant was a median 7% above that of a method in VASP, and the static one 11%.", "electronic_dielectric_constant": 5.74, "static_dielectric_constant": 7.89, "mean_born_charges_e": {"B": 1.71, "C": -0.23, "H": 0.12, "N": -1.82}}, "run_times": ["r²SCAN+rVV10 relaxation, perturbation theory with a field and Allen–Feldman sums in our DFT code (134 atoms): 484 s on 16 vCPUs (AMD EPYC)."]}